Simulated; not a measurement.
{"formula": "FeTi(PO4)2", "space_group": "P2_1/m", "property": "Bader charges", "method": {"name": "r²SCAN+U (U = 2.5 eV on Fe and 1.4 eV on Ti), with Bader's analysis of the density", "program": "our DFT code", "known_error": "In our tests on over 100 crystals, our DFT code's and VASP's mean charges of an element differed by 0.01 e in the median, and by about 0.3 e at most, in perchlorates, where our DFT code's match a calculation with all the electrons."}, "notes": ["Sites are numbered by element in the order of the structure's list, and are given only where an element's atoms differ by 0.05 e or more.", "A Bader charge is not an oxidation state: in a salt it's usually smaller, and in an alloy it also counts how the atoms share the space.", "Our own script averages the atoms' charges, and gives any maximum of the density on a bond between two like atoms of a non-metal or metalloid to those atoms.", "The remaining notes are on the crystal's structure and ground state.", "In our tests on oxides, the gap in r²SCAN with a U missed measured ones by 0.5 eV on average, and was about as often too wide as too narrow.", "r²SCAN+U can choose the wrong magnetic order, or give one to a crystal that really has none."], "values": {"mean_charges_e": {"Fe": 1.57, "Ti": 2.44, "P": 3.88, "O": -1.47}, "charges_of_unlike_sites_e": {"O1": -1.44, "O2": -1.52, "O3": -1.43, "O4": -1.52, "O5": -1.46, "O6": -1.47}, "mean_basin_volumes_Å3": {"Fe": 10.1, "Ti": 7.2, "P": 2.8, "O": 15.0}}, "structure": {"cell": {"a": 4.913, "b": 5.904, "c": 9.848, "beta": 90.04}, "sites": [["Fe", "2e", 0.0439, 0.25, 0.271], ["Ti", "2e", 0.4518, 0.25, 0.7747], ["P", "2e", 0.5737, 0.25, 0.0929], ["P", "2e", 0.8717, 0.25, 0.5978], ["O", "2e", 0.1699, 0.25, 0.6437], ["O", "2e", 0.2698, 0.25, 0.1069], ["O", "2e", 0.6511, 0.25, 0.9411], ["O", "2e", 0.8506, 0.25, 0.4467], ["O", "4f", 0.2859, 0.5523, 0.3317], ["O", "4f", 0.2881, 0.543, 0.8357]], "relaxed_in": "r²SCAN+U (U = 2.5 eV on Fe and 1.4 eV on Ti)", "starting_structure": "a calculated one from the Materials Project"}, "ground_state": {"method": "r²SCAN+U", "program": "our DFT code", "energy_above_hull_meV_per_atom": 26, "magnetic_order": "antiferromagnetic"}, "notes_on_the_results": {"notes": ["The remaining notes are on the crystal's structure and ground state.", "Another structure of this formula, one from the Materials Project in space group R3, lies 7 meV per atom below the crystal."]}, "run_times": {"this_property": ["Our DFT code, r²SCAN+U single point with Bader charges (48 atoms, 64 k-points, spin-polarised): 2.4 min on 16 vCPUs (AMD EPYC)."]}}